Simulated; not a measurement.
{"formula": "Zr2TiPt4Sb4", "space_group": "I-42m", "property": "band gap under pressure", "method": {"name": "r²SCAN, from cells of slightly less and more volume with the shape and atoms relaxed, at 0 K", "program": "dft", "known_error": "In our tests of r²SCAN on nine mostly stiff crystals without moments, the gap's dE/d ln V was on average 1.0 eV from the measured one and its dE/dP 7 meV per GPa, though a soft crystal's error per GPa can be many times that."}, "notes": ["The slopes leave out spin–orbit coupling, which can change them."], "caution": "Some of these results are doubtful; see the notes after them.", "values": {"gap_slope_with_pressure_meV_per_GPa": 18.2, "gap_slope_with_log_volume_eV": -2.3, "least_direct_gap_slope_with_log_volume_eV": -0.98, "hydrostatic_bulk_modulus_GPa": 127}, "structure": {"cell": {"a": 6.315, "c": 12.45}, "sites": [["Zr", "4d", 0, 0.5, 0.25], ["Ti", "2a", 0, 0, 0], ["Pt", "8i", 0.2294, 0.2294, 0.127], ["Sb", "4c", 0, 0.5, 0], ["Sb", "4e", 0, 0, 0.2682]], "relaxed_in": "r²SCAN", "starting_structure": "a calculated one from the Open Quantum Materials Database"}, "ground_state": {"method": "r²SCAN", "program": "dft", "energy_above_hull_meV_per_atom": 4, "band_gap_eV": 0.86, "band_gap_with_spin_orbit_eV": 0.88, "magnetic_order": "none"}, "notes_on_the_results": {"notes": ["With 2% less and more volume (steps of 0.02 in ln V), and the shape and atoms relaxed, the pressure changes by +2.66 and −2.41 GPa, which is a bulk modulus of 127 GPa. Each 1% of volume changes a by 0.34% and c by 0.33%.", "The r²SCAN gap changes by +46 meV when squeezed and by −46 meV when stretched, so dE/d ln V is −2.30 eV and dE/dP is 18.2 meV per GPa.", "The least direct gap changes by +19 meV when squeezed and by −20 meV when stretched, so its dE/d ln V is −0.98 eV and its dE/dP is 7.7 meV per GPa.", "A slope of under 1 eV in the volume is within the method's error, so even its sign is unsure.", "The remaining notes are on the crystal's structure and ground state.", "Without spin–orbit coupling, a narrow gap in r²SCAN of a compound of Sb, Te, Hg or Tl can be too wide as well as too narrow."]}, "run_times": {"this_property": ["r²SCAN relaxation in a fixed cell, 5 runs (11 atoms, 147 k-points): from 8 s (1 step) to 17 s (4 steps) on 16 vCPUs (AMD EPYC), summing to 68 s.", "r²SCAN single point with band energies, 3 runs (11 atoms, 36 k-points, bands at 33 k-points): 24 to 25 s each on 4 vCPUs (AMD EPYC), summing to 73 s.", "Together these used 23 vCPU-minutes."]}}